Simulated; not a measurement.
{"formula": "PbHS", "space_group": "P2_1/c", "property": "spin–orbit splittings at the band edges", "method": {"name": "r²SCAN with spin–orbit coupling", "program": "dft", "known_error": "In our tests on 11 semiconductors with no atom heavier than tellurium, r²SCAN's split-off energies were typically 5% under the measured ones (in Carrier and Wei, arXiv:cond-mat/0403409), while its gaps are usually too narrow, and its spin splittings have had only one test against measurement (Sakano et al., arXiv:1205.3005)."}, "notes": ["The bands, and so the gap, were made self-consistent with spin–orbit coupling, with no atom moved.", "The crystal has an inversion, which with time reversal keeps every level twofold, so no band's spins are split.", "Coordinates of k are in the reciprocal axes of the conventional cell.", "The remaining notes are on the crystal's structure and ground state.", "The gap in r²SCAN+rVV10 is typically 20 to 30% too narrow, by our tests.", "With spin–orbit coupling a gap in r²SCAN+rVV10 is usually too narrow, so it needn't be nearer the real one than the gap without."], "structure": {"cell": {"a": 8.437, "b": 4.171, "c": 8.358, "beta": 104.63}, "sites": [["Pb", "4e", 0.1813, 0.2508, 0.1711], ["H", "4e", 0.4611, 0.5484, 0.9907], ["S", "4e", 0.1442, 0.7489, 0.4118]], "relaxed_in": "r²SCAN+rVV10", "starting_structure": "a calculated one from the Alexandria database"}, "values": {"r²SCAN_gap_without_the_coupling_eV": 2.11, "r²SCAN_gap_with_the_coupling_eV": 1.67, "valence_top_at": "near k = (0.3, 0, −0.2)", "conduction_bottom_at": "near k = (0.5, 0.41, 0)", "valence_spin_splitting_meV": 0, "valence_spin_splitting_coefficient_α_eV_Å": 0, "conduction_spin_splitting_meV": 0, "conduction_spin_splitting_coefficient_α_eV_Å": 0}, "ground_state": {"method": "r²SCAN+rVV10", "program": "dft", "energy_above_hull_meV_per_atom": 63, "magnetic_order": "none"}, "notes_on_the_results": {"notes": ["Without the coupling, neither edge is a threefold level that lies clear of the other bands, so no split-off energy is given."]}, "run_times": {"this_property": ["r²SCAN single point, 2 runs (12 atoms): 9 s (36 k-points) and 18 s (144 k-points) on 4 vCPUs (Intel Xeon).", "r²SCAN single point with band energies, 3 runs (12 atoms, 36 k-points): from 7 s (bands at 71 k-points) to 9 s (bands at 82 k-points) on 16 vCPUs (Intel Xeon), summing to 24 s.", "r²SCAN single point with band energies, 2 runs (12 atoms, 36 k-points): 9 s (bands at 15 k-points) and 30 s (bands at 40 k-points) on 4 vCPUs (Intel Xeon).", "r²SCAN+SOC single point with band energies (12 atoms, 36 k-points, with a search for the band edges over many further k-points): 10 s on 16 vCPUs (Intel Xeon).", "Together these used 13 vCPU-minutes."]}}